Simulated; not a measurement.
{"formula": "MgCd4O5", "space_group": "I4/mmm", "property": "band gap", "method": {"name": "HSE06, without phonons or spin–orbit coupling, but for the values that name the coupling", "program": "dft", "known_error": "In our tests on 31 oxides and halides of Zn, Cd, Ga, In, Ge, Sn or Sb, HSE06's gap was nearly always narrower than the measured one, by 0.55 eV on average."}, "notes": ["HSE06's band edges were sought on its k-mesh, at points where the ground state's bands lie at or near their edges, and where its own levels pointed to a narrower gap. So a place that symmetry doesn't fix is usually taken from those bands, and is only rough.", "Coordinates of k are in the reciprocal axes of the conventional cell.", "The remaining notes are on the crystal's structure and ground state.", "Another structure of this formula, one from Alexandria in space group I4/m, lies 15 meV per atom below the crystal."], "values": {"band_gap_eV": 1.17, "gap_type": "indirect", "valence_top_at": "near k = (0.35, 0.11, 0.01)", "conduction_bottom_at": "Γ", "least_direct_gap_eV": 2.25, "least_direct_gap_at": "Γ", "band_gap_with_spin_orbit_eV": 1.17}, "structure": {"cell": {"a": 3.281, "c": 23.119}, "sites": [["Mg", "2a", 0, 0, 0], ["Cd", "4e", 0, 0, 0.1977], ["Cd", "4e", 0, 0, 0.4029], ["O", "2b", 0, 0, 0.5], ["O", "4e", 0, 0, 0.0924], ["O", "4e", 0, 0, 0.3008]], "relaxed_in": "r²SCAN", "starting_structure": "a calculated one from the Alexandria database"}, "ground_state": {"method": "r²SCAN", "program": "dft", "energy_above_hull_meV_per_atom": 60, "band_gap_eV": 0.38, "magnetic_order": "none"}, "notes_on_the_results": {"notes": ["Spin–orbit coupling doesn't change the gap in r²SCAN on this structure, and so is taken not to change HSE06's."]}, "run_times": {"this_property": ["HSE06 single point with band energies, 2 runs (10 atoms, 144 k-points): 27 s (bands at 1 k-point) and 30 s (bands at 3 k-points) on 16 vCPUs (AMD EPYC).", "r²SCAN+SOC single point with band energies (10 atoms, 128 k-points, with a search for the band edges over many further k-points): 12 s on 16 vCPUs (AMD EPYC).", "Together these used 18 vCPU-minutes.", "Of these, the runs added for a study of the band edges with spin–orbit coupling (methods run: r²SCAN+SOC) used 3.2 vCPU-minutes.", "A calculation may also rest on runs that weren't added for it."]}}